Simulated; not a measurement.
{"formula": "YMgPt2P2", "space_group": "P6_3/mmc", "property": "optical response and colour of a metal", "method": {"name": "r²SCAN", "program": "dft", "known_error": "In our tests on 21 metals, its reflectance near 633 nm missed the measured one by 4 percentage points in the median, but by 19 to 28 in copper, TiN and AuAl₂, and in an earlier test by 38 in VN."}, "notes": ["The spectrum is that of independent particles, without local fields or spin–orbit coupling. The free electrons' damping isn't calculated, but taken as 0.1 eV. The transitions between bands are smeared by 0.1 eV, and their lifetimes, which would smooth peaks and dips, are left out.", "A reflectance is a flat surface's at normal incidence, and the colour is that of its mirror reflection in daylight. They and ε are means over polarisations. The film is free-standing and has that mean ε, and the sunlight is AM1.5G. The sphere is far smaller than the wavelength, and a value for a range is a mean over photon energy. The dip is the lowest clear local minimum from 390 to 750 nm, and its place is only rough.", "The lowest plasmon is taken as the first energy at which ε₁ rises through zero with an ε₂ under 2, or under 5 if that zero is sharp. The strongest peak of energy loss can lie far higher. Over 8 eV ε₁ often grazes zero, so the plasmon can be many eV wide, and another zero could have counted. Its energy hasn't been tested against measurement."], "structure": {"cell": {"a": 4.026, "c": 15.011}, "sites": [["Y", "2a", 0, 0, 0], ["Mg", "2b", 0, 0, 0.25], ["Pt", "4f", "1/3", "2/3", 0.143], ["P", "4f", "1/3", "2/3", 0.6208]], "relaxed_in": "r²SCAN", "starting_structure": "a calculated one, made by putting other elements into a structure from the Materials Project or the Crystallography Open Database and relaxing it with the learned potential PET-OMat"}, "values": {"unscreened_plasma_energy_of_free_electrons_eV": 4.93, "least_unscreened_plasma_energy_over_polarisations_eV": 4.29, "polarisation_of_plasmon_and_onset": "across c", "lowest_plasmon_eV": 18.76, "interband_onset_eV": null, "reflectance_percent": {"450 nm": 31, "550 nm": 44, "633 nm": 58, "650 nm": 59}, "permittivity_at_633_nm": {"ε1": -5.4, "ε2": 9.8}, "dip_in_reflectance": {"wavelength_nm": 420, "reflectance_percent": 28}, "interband_ε2": {"0.5 eV": 43, "0.75 eV": 37, "1 eV": 28, "1.25 eV": 24, "1.5 eV": 16, "2 eV": 9.0, "3 eV": 6.8, "5 eV": 6.6}, "plasmonic_quality_−ε1/ε2_at_633_nm": 0.55, "colour_CIELAB": {"L*": 73, "a*": 6, "b*": 18, "C*": 19}, "sunlight_absorbed_by_an_opaque_piece_percent": 42, "daylight_through_a_10_nm_film_percent": 47, "width_of_hyperbolic_range_eV": 0.0, "absorption_of_a_small_sphere_in_water_um2_per_um3": {"400 to 700 nm": 27, "700 to 1350 nm": 6.4}, "mean_interband_ε2_from_800_to_2500_nm": 29}, "ground_state": {"method": "r²SCAN", "program": "dft", "energy_above_hull_meV_per_atom": 12, "magnetic_order": "none"}, "notes_on_the_results": {"notes": ["The free electrons' plasma energy is 4.93 eV (5.2 across c and 4.3 along c). The plasmon is given for light polarised across c, where the crystal conducts best. That polarisation's ε₁ first rises through zero at 2.35 eV, but with an ε₂ of 9.0 that is too damped to count as a plasmon. The lowest zero that is sharp, or has little loss, is the plasmon at 18.76 eV.", "Up to 8 eV, the mean ε₂ of the transitions between bands has local peaks of 45 at 0.6 eV and 9.7 at 3.7 eV. For light polarised across c, the ε₂ of the transitions between bands is already over 1 at 0.3 eV, the lowest energy that is looked at, so no onset is given. A clear window, in which it stays under 1 just above the plasmon, is looked for only where the plasmon lies under 5 eV.", "At 633 nm, depending on the polarisation, it reflects 56% across c and 62% along c, a contrast of 6 points.", "Between 0.5 and 5 eV, a small sphere of it in water absorbs with its most prominent peak at 2.25 eV, where its cross-section for each volume is 34 μm² per μm³ and ε is −2.6 + 4.5i for the polarisation that absorbs most. By 5 eV that cross-section has risen further, to 49. The sphere's plasmon needs ε₁ near −3.5 and a small ε₂.", "From 5.88 eV to 6.39 eV, ε₁ is negative for one polarisation and positive for another, and that is the widest of several such stretches. But to count as hyperbolic it has to be larger in size than ε₂ in both, and no such range is 0.05 eV wide. Within that stretch it comes nearest at 6.00 eV, where ε is −0.51 + 7.3i across c and 2.9 + 5.1i along c."]}, "run_times": {"this_property": ["r²SCAN single point with independent-particle optics (12 atoms, 363 k-points, 162 bands, k·p interpolation between the k-points): 2.1 min on 4 vCPUs (AMD EPYC)."]}}